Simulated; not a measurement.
{"formula": "Sb2Se", "space_group": "C2/m", "property": "optical response and colour of a metal", "method": {"name": "r²SCAN+rVV10", "program": "dft", "known_error": "In our tests on 21 metals, its reflectance near 633 nm missed the measured one by 4 percentage points in the median, but by 19 to 28 in copper, TiN and AuAl₂, and in an earlier test by 38 in VN."}, "notes": ["The spectrum is that of independent particles, without local fields or spin–orbit coupling. The free electrons' damping isn't calculated, but taken as 0.1 eV. The transitions between bands are smeared by 0.1 eV, and their lifetimes, which would smooth peaks and dips, are left out.", "A reflectance is a flat surface's at normal incidence, and the colour is that of its mirror reflection in daylight. They and ε are means over polarisations. The film is free-standing and has that mean ε, and the sunlight is AM1.5G. The sphere is far smaller than the wavelength, and a value for a range is a mean over photon energy. The dip is the lowest clear local minimum from 390 to 750 nm, and its place is only rough.", "The lowest plasmon is taken as the first energy at which ε₁ rises through zero with an ε₂ under 2, or under 5 if that zero is sharp. The strongest peak of energy loss can lie far higher. Over 8 eV ε₁ often grazes zero, so the plasmon can be many eV wide, and another zero could have counted. Its energy hasn't been tested against measurement."], "caution": "The crystal's structure or ground state is in some doubt; see the notes after the results.", "values": {"unscreened_plasma_energy_of_free_electrons_eV": 6.74, "least_unscreened_plasma_energy_over_polarisations_eV": 6.12, "polarisation_of_plasmon_and_onset": "in the direction in which the crystal conducts best", "lowest_plasmon_eV": 16.67, "interband_onset_eV": null, "reflectance_percent": {"450 nm": 76, "550 nm": 71, "633 nm": 69, "650 nm": 68}, "permittivity_at_633_nm": {"ε1": -12, "ε2": 28}, "dip_in_reflectance": {"wavelength_nm": 670, "reflectance_percent": 67}, "interband_ε2": {"0.5 eV": 51, "0.75 eV": 45, "1 eV": 46, "1.25 eV": 54, "1.5 eV": 34, "2 eV": 28, "3 eV": 10, "5 eV": 3.2}, "plasmonic_quality_−ε1/ε2_at_633_nm": 0.43, "colour_CIELAB": {"L*": 88, "a*": 0, "b*": -3, "C*": 3}, "sunlight_absorbed_by_an_opaque_piece_percent": 26, "daylight_through_a_10_nm_film_percent": 14, "width_of_hyperbolic_range_eV": 0.0, "absorption_of_a_small_sphere_in_water_um2_per_um3": {"400 to 700 nm": 9.0, "700 to 1350 nm": 3.5}, "mean_interband_ε2_from_800_to_2500_nm": 45}, "structure": {"cell": {"a": 12.671, "b": 4.177, "c": 7.279, "beta": 121.47}, "sites": [["Sb", "2a", 0, 0, 0], ["Sb", "2d", 0, 0.5, 0.5], ["Sb", "4i", 0.1747, 0, 0.8291], ["Se", "4i", 0.3582, 0, 0.701]], "relaxed_in": "r²SCAN+rVV10", "starting_structure": "a calculated one from the Alexandria database"}, "ground_state": {"method": "r²SCAN+rVV10", "program": "dft", "energy_above_hull_meV_per_atom": 75, "magnetic_order": "none"}, "notes_on_the_results": {"notes": ["The free electrons' plasma energy is 6.74 eV (7.5 along a, 6.5 perpendicular to the ab plane and 6.1 along b). The plasmon is given for light polarised in the direction in which the crystal conducts best. That polarisation's ε₁ first rises through zero at 6.17 eV, but with an ε₂ of 2.8 that is too damped to count as a plasmon. With such a loss a zero counts only if its width is under a fifth of its energy, and this one's width is 1.76 eV. The lowest zero that is sharp, or has little loss, is the plasmon at 16.67 eV.", "Up to 8 eV, the mean ε₂ of the transitions between bands has local peaks of 55 at 1.2 eV and 5.4 at 7.3 eV. For light polarised in the direction in which the crystal conducts best, the ε₂ of the transitions between bands is already over 1 at 0.3 eV, the lowest energy that is looked at, so no onset is given. A clear window, in which it stays under 1 just above the plasmon, is looked for only where the plasmon lies under 5 eV.", "At 633 nm, by axis, ε is −35 + 22i at 20° from a, −3.6 + 27i at 52° from c and 1.6 + 34i along b. Depending on the polarisation, the reflectance runs from 61 to 84%, a contrast of 23 points.", "The absorption of a small sphere of it in water has no strong, clear peak between 0.5 and 5 eV, but rises to 168 μm² per μm³ by 5 eV. The sphere's plasmon needs ε₁ near −3.5 and a small ε₂.", "From 6.10 eV to 7.33 eV, ε₁ is negative for one polarisation and positive for another, and that is the widest of several such stretches. But to count as hyperbolic it has to be larger in size than ε₂ in both, and no such range is 0.05 eV wide. Within that stretch it comes nearest at 6.44 eV, where ε is −0.91 + 3.1i along b and 1.1 + 3.8i at 22° from a.", "The remaining notes are on the crystal's structure and ground state.", "Another structure of this formula, one built by analogy with a form of Sb₂Te, in space group P-3m1, whose strongest bonds, judged by their lengths, form layers, lies 53 meV per atom below the crystal."]}, "run_times": {"this_property": ["r²SCAN+rVV10 single point with independent-particle optics (6 atoms, 384 k-points, 96-point k-mesh for the optics, 94 bands, k·p interpolation between the k-points): 73 s on 4 vCPUs (AMD EPYC)."]}}